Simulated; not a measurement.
{"formula": "CaAu3Sn", "space_group": "P4/nmm", "property": "relaxed structure and formation energy", "method": {"name": "r²SCAN", "program": "dft", "known_error": "On alloys and other crystals with few anions or none in our tests, it missed measured formation enthalpies by 0.05 eV per atom and volumes by 1.5% on average. Its competing phases and elements may have used any of our builds. Put on one zero, their energies agreed within 0.13 meV per atom in nine of ten, but about one magnetic run in fifty ended in another state."}, "notes": ["The values with spin–orbit coupling rest on a further run, with no atom moved. All the others leave it out.", "The hull is built from a list of measured and predicted phases of these elements, in the same method. Most of those were relaxed by a learned potential and then loosely by DFT, which in a few left the potential's cell as it was.", "In our tests the cohesive energies of 22 transition metals missed by 0.4 eV per atom on average, and a compound carries its elements' errors in proportion.", "The states at the Fermi level are averaged over about 0.1 eV.", "A label such as Au1 counts that element's sites, in the structure's order.", "The formation energy is relative to fcc Ca, fcc Au and grey Sn.", "r²SCAN puts grey tin, the reference for Sn, about 0.1 eV per atom too far below white tin, the metal (against the real difference in Mehl et al., arXiv:2010.07168). So a metal's formation energy can be about 0.1 eV too high for each Sn atom, as our fit to measured intermetallics also finds, with a wide scatter. That changes its energy above the hull only where elemental Sn is a competing phase."], "values": {"formation_energy_eV_per_atom": -0.456, "energy_above_hull_meV_per_atom": 80, "cohesive_energy_eV_per_atom": 3.58, "band_gap_eV": 0.0, "states_at_fermi_level_per_eV_per_atom": 0.43, "unenhanced_sommerfeld_coefficient_mJ_per_K2_per_mol_of_atoms": 1.0, "density_g_per_cm3": 10.91, "volume_Å3_per_atom": 22.81, "magnetic_order": "none", "formation_energy_with_spin_orbit_eV_per_atom": -0.456, "band_gap_with_spin_orbit_eV": 0.0, "states_at_fermi_level_with_spin_orbit_per_eV_per_atom": 0.45, "dimensions_of_bonding": 3, "is_polar": false, "nearest_neighbours_Å": {"Au–Sn": 2.61, "Ca–Au": 3.29}, "neighbours": {"Ca": "12 Au (4 at 3.29 and 8 at 3.73 Å) and 4 Sn at 3.37 Å", "Au1": "1 Sn at 2.61 Å, 4 Au at 2.84 Å and 4 Ca at 3.29 Å", "Au2": "2 Sn at 2.71 Å, 6 Au (2 at 2.84 and 4 at 3.07 Å) and 4 Ca at 3.73 Å", "Sn": "5 Au (1 at 2.61 and 4 at 2.71 Å) and 4 Ca at 3.37 Å"}, "lowest_mixture_of_other_formulas": [{"formula": "Ca4Au10Sn3", "space_group": "Cmce", "share_of_atoms": 0.729, "formation_energy_eV_per_atom": -0.61, "structure_is_by_analogy": true}, {"formula": "AuSn", "space_group": "P6_3/mmc", "share_of_atoms": 0.143, "formation_energy_eV_per_atom": -0.13, "structure_is_from": "the Materials Project"}, {"formula": "Ca2Au7", "space_group": "Cmcm", "share_of_atoms": 0.129, "formation_energy_eV_per_atom": -0.571, "structure_is_by_analogy": true}], "energy_above_that_mixture_meV_per_atom": 80}, "structure": {"origin_choice": 2, "cell": {"a": 6.13, "c": 6.071}, "sites": [["Ca", "2a", 0.75, 0.25, 0], ["Au", "2c", 0.25, 0.25, 0.1973], ["Au", "4e", 0, 0, 0.5], ["Sn", "2c", 0.25, 0.25, 0.7673]], "relaxed_in": "r²SCAN", "before_relaxation": {"source": "a guess, made by putting other elements into a structure that a learned potential had relaxed, and scaling its cell", "space_group": "P4/nmm", "origin_choice": 2, "cell": {"a": 6.341, "c": 5.891}, "sites": [["Ca", "2a", 0.75, 0.25, 0], ["Au", "2c", 0.25, 0.25, 0.1719], ["Au", "4e", 0, 0, 0.5], ["Sn", "2c", 0.25, 0.25, 0.7427]]}}, "notes_on_the_results": {"notes": ["DFT reaches this structure both by itself and after a learned potential has taken the relaxation's first steps. No distortion of lower symmetry was looked for, except any that an order of spins or orbitals brings, so the crystal may be unstable against one.", "Another structure of this formula, one from Alexandria in space group P2_1/c, lies 24 meV per atom below the crystal. That structure has a formation energy of −0.481 eV per atom and 21.8 Å³ per atom, and is listed with 20 atoms in its primitive cell. On its own mesh of k-points, that structure's gap is zero in r²SCAN.", "No lower state came from starting with parallel spins."]}, "run_times": {"relaxation_and_ground_state": ["The learned potential PET-MAD, first guess at the structure, which DFT may not use (10 atoms): 20 s on 4 vCPUs (AMD EPYC).", "r²SCAN single point, 6 runs (10 atoms): from 10 s (128 k-points, light settings) to 22 s (128 k-points, spin-polarised, light settings) on 4 vCPUs (Intel Xeon), summing to 95 s.", "r²SCAN relaxation, 2 runs (10 atoms): 9 s (180 k-points, 5 steps) and 10 s (392 k-points, 6 steps) on 16 vCPUs.", "r²SCAN relaxation (10 atoms, 72 k-points, 5 steps): 17 s on 4 vCPUs (Intel Xeon).", "r²SCAN single point with band energies (10 atoms, 200 k-points, bands at 113 k-points): 24 s on 16 vCPUs (Intel Xeon).", "r²SCAN single point with density of states (10 atoms, 5×5×5 k-mesh, 10×10×10 k-mesh for the density of states): 10 s on 16 vCPUs (Intel Xeon).", "r²SCAN+SOC single point with density of states (10 atoms, 5×5×5 k-mesh, 10×10×10 k-mesh for the density of states): 26 s on 16 vCPUs (AMD EPYC).", "Together these used 30 vCPU-minutes."]}}